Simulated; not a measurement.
{"formula": "KTl2Rh3F12", "space_group": "R-3m", "property": "effective masses", "method": {"name": "r²SCAN without spin–orbit coupling or phonons, as the bare bands' conductivity masses, averaged over each edge's carriers at 300 K", "program": "The DFT code and BoltzTraP2 26.3.1"}, "notes": ["A carrier's mass is the harmonic mean over directions.", "The distance to the next band is the least at one k-point, among the states within 0.1 eV of the edge.", "Spin–orbit coupling on its heavy atoms can change the masses markedly.", "Coordinates of k are in the reciprocal axes of the conventional cell.", "The remaining notes are on the crystal's structure and ground state.", "In our tests on compounds of Rh, Ir, Pd, Pt or Au with oxygen or a halogen, the gap in r²SCAN was typically 30 to 50% narrower than HSE06's, which may itself be too wide."], "caution": "Some of these results are doubtful; see the notes after them.", "values": {"electron_mass_mₑ": 3.8, "electron_masses_by_direction_mₑ": {"in the ab plane": 2.7, "along c": 28}, "electron_density_of_states_mass_mₑ": 7.3, "effective_density_of_conduction_states_at_300_K_per_cm3": 5e+20, "conduction_bottom_at": "Γ", "distance_to_the_next_conduction_band_eV": 0.0, "hole_mass_mₑ": 8.3, "hole_masses_by_direction_mₑ": {"in the ab plane": 6.0, "along c": 36}, "hole_density_of_states_mass_mₑ": 8.9, "effective_density_of_valence_states_at_300_K_per_cm3": 6.7e+20, "valence_top_at": "Γ", "distance_to_the_next_valence_band_eV": 0.03}, "structure": {"cell": {"a": 7.364, "c": 18.226}, "sites": [["K", "3a", 0, 0, 0], ["Tl", "6c", 0, 0, 0.3716], ["Rh", "9d", 0.5, 0, 0.5], ["F", "18h", 0.1328, 0.8672, 0.1438], ["F", "18h", 0.1398, 0.8602, 0.7271]], "relaxed_in": "r²SCAN", "starting_structure": "a calculated one from the Alexandria database"}, "ground_state": {"method": "r²SCAN", "program": "dft", "energy_above_hull_meV_per_atom": 3, "magnetic_order": "none"}, "notes_on_the_results": {"notes": ["Two bands meet at the conduction bottom, to within 5 meV.", "HSE06 puts the valence top at zone-boundary point k = (0.5, 0, 0.5), so the holes' masses may differ from these.", "The gap of these bands, 1.47 eV, is well under HSE06's with spin–orbit coupling, 3.14, but HSE06 can overstate the gaps of such compounds, so either may be the nearer."], "on_the_method": {"known_error": "We have no test on bands as narrow as its electrons' and holes', whose masses depend strongly on the functional, and whose real carriers often hop as small polarons."}}, "run_times": {"this_property": ["r²SCAN single point with band energies, 2 runs (18 atoms, 3×3×3 k-mesh): 11 s (bands at 1 k-point) and 24 s (bands at 32 k-points) on 4 vCPUs (Intel Xeon).", "r²SCAN single point with band energies, 4 runs (18 atoms, 3×3×3 k-mesh): from 12 s (bands at 127 k-points) to 19 s (bands at 320 k-points) on 16 vCPUs (Intel Xeon), summing to 62 s.", "BoltzTraP2, band interpolation and Boltzmann transport (18 atoms, 8 bands, 316 irreducible k-points): 6 s on 4 vCPUs (AMD EPYC).", "Together these used 19 vCPU-minutes."]}}